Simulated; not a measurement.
{"formula": "CoPt2Se6", "space_group": "C2/m", "property": "Bader charges", "method": {"name": "r²SCAN+rVV10, with Bader's analysis of the density", "program": "our DFT code", "known_error": "In our tests on over 100 crystals, our DFT code's and VASP's mean charges of an element differed by 0.01 e in the median, and by about 0.3 e at most, in perchlorates, where our DFT code's match a calculation with all the electrons."}, "notes": ["Sites are numbered by element in the order of the structure's list, and are given only where an element's atoms differ by 0.05 e or more.", "A Bader charge is not an oxidation state: in a salt it's usually smaller, and in an alloy it also counts how the atoms share the space.", "Our own script averages the atoms' charges, and gives any maximum of the density on a bond between two like atoms of a non-metal or metalloid to those atoms.", "Electrons between the atoms, as in an electride, count as an atom's unless the density has a maximum there.", "The values leave out spin–orbit coupling."], "values": {"mean_charges_e": {"Co": 0.57, "Pt": 0.16, "Se": -0.15}, "charges_of_unlike_sites_e": {"Se1": -0.15, "Se2": -0.07, "Se3": -0.22}, "mean_basin_volumes_Å3": {"Co": 10.4, "Pt": 17.4, "Se": 23.9}}, "structure": {"cell": {"a": 11.112, "b": 3.645, "c": 10.197, "beta": 114.15}, "sites": [["Co", "2a", 0, 0, 0], ["Pt", "4i", 0.3371, 0, 0.6711], ["Se", "4i", 0.0035, 0, 0.7695], ["Se", "4i", 0.331, 0, 0.4217], ["Se", "4i", 0.3477, 0, 0.9195]], "relaxed_in": "r²SCAN+rVV10", "starting_structure": "a calculated one from the Alexandria database"}, "ground_state": {"method": "r²SCAN+rVV10", "program": "our DFT code", "energy_above_hull_meV_per_atom": 49, "magnetic_order": "none"}, "run_times": {"this_property": ["Our DFT code, r²SCAN+rVV10 single point with Bader charges (9 atoms, 540 k-points): 17 s on 16 vCPUs (AMD EPYC)."]}}